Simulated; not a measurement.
{"material": "amorphous Sn₇₉Zn₁₄In₇ oxide", "family": "amorphous oxide semiconductors", "design": {"base": "Sn", "second": "In", "second_percent": 7, "third": "Zn", "third_percent": 14, "fourth": null, "fourth_percent": 0}, "nominal_atomic_percent": {"In": 2.48, "O": 64.6, "Sn": 27.96, "Zn": 4.96}, "method": "The learned potential PET-MAD-S 1.6 cooled 6 melts of about 99 atoms (starting temperature 3300 to 3700 K) at 73 to 80 K/ps, with its pressure corrected to DFT's, to 45% of their starting temperature, and then to 300 K in a few ps. r²SCAN+rVV10 then relaxed each glass's atoms and volume at 0 K. Springs kept the hot anions from pairing. So fast a quench leaves more disorder than a real glass has, and the composition may really crystallise or unmix. VASP then calculated the cells in r²SCAN+rVV10 at one k-point, without spin. A cell counts as relaxed if no force is over 0.15 eV/Å. A learned potential proposes how the ions follow a strain or a field, and directions in which it slides are pinned. That can leave one cell's modulus a fifth too high. The moduli are Voigt's averages, an upper bound. Neighbours are counted within 1.32 times the cation's usual distance to its three nearest anions, and their means are over the cations. The mean bond length averages each kind of bond's median. The formation energy is from the elements' crystals and molecules, whose runs had their own cutoff and k-meshes, with no correction. The electrons' responses are plain r²SCAN's. ε∞ is from our DFT code, by perturbation theory on a 3×3×3 mesh, with the cells as VASP had relaxed them. The ions' part of κ is VASP's, with Born charges from a finite field at one k-point. The spectrum is VASP's, of independent electrons on a 3×3×3 mesh, with the empty bands raised by HSE06's shift. Tauc's line is fitted where α is 30,000 to 200,000 per cm, and no gap is given where it ends well below the cells' lowest transitions. The index is at 633 nm, from our DFT code's ε∞, with that spectrum's dispersion.", "check_against_measurements": {"summary": "Against measurements on dense films and bulk glasses of oxides and oxynitrides, this method's mean error, and its root-mean-square error in a change, were: density 1% low and 5% (45 cases); Young's modulus 18% low and 21% (29 cases); index 1% high and 3% (34 cases); dielectric constant κ 3% low and 37% (76 cases); Tauc gap 13% low and 23% (31 cases, and 1 with no value). Over amorphous materials of all sorts, they were 1% high and 2% for 50 bond lengths, and 1% high and 13% for 53 coordination numbers. No formation energy or thermal conductivity was compared. Those cases had ε∞ from VASP's finite field at one k-point, so the index and κ with our DFT code's ε∞ haven't been compared with measurements.", "properties": {"density": {"bar": "met", "least_change_taken_as_resolved": "12%"}, "Young's modulus": {"bar": "missed, with an error in a change of 21% (23% among films), against a bar of 11% and 64% for predicting no change", "least_change_taken_as_resolved": "26%"}, "refractive index": {"bar": "missed, with an error in a change of 4.1% among films, against a bar of 3.5% and 19% for predicting no change", "least_change_taken_as_resolved": "7%"}, "dielectric constant κ": {"bar": "missed, with an error in a change of 37% (45% among films), against a bar of 15% and 90% for predicting no change", "least_change_taken_as_resolved": "57%"}, "mean bond length": {"bar": "missed, with an error in a change of 2.7% among films, against a bar of 2% and 22% for predicting no change", "least_change_taken_as_resolved": "4%"}, "mean coordination number": {"bar": "missed, with an error in a change of 13% (15% among films), against a bar of 10% and 69% for predicting no change", "least_change_taken_as_resolved": "17%"}}}, "density_g_per_cm3": {"mean": 6.553, "standard_error": 0.045, "cells": 6}, "youngs_modulus_gpa": {"mean": 118.5, "standard_error": 3.728, "cells": 6}, "refractive_index": {"mean": 2.159, "standard_error": 0.014, "cells": 4}, "static_dielectric_constant": {"mean": 15.658, "standard_error": 0.471, "cells": 4}, "mean_coordination": {"mean": 5.711, "standard_error": 0.033, "cells": 6}, "mean_bond_length_angstrom": {"mean": 2.066, "standard_error": 0.001, "cells": 6}, "formation_energy_ev_per_atom": {"mean": -1.732, "standard_error": 0.003, "cells": 6}, "reuss_lower_bound_on_youngs_modulus_gpa": 99.172, "neighbours": {"In": {"O": {"number": 5.857, "median_distance_angstrom": 2.172}}, "O": {"In": {"number": 0.213, "median_distance_angstrom": 2.172}, "Sn": {"number": 2.558, "median_distance_angstrom": 2.065}, "Zn": {"number": 0.358, "median_distance_angstrom": 2.014}}, "Sn": {"O": {"number": 5.898, "median_distance_angstrom": 2.065}}, "Zn": {"O": {"number": 4.6, "median_distance_angstrom": 2.014}}}, "notes_on_the_results": {"remarks": ["HSE06's highest filled and lowest empty levels at Γ, which may be a defect's, lie 2.06, 1.97, 2.17, 2.26 eV apart in the cells. It puts the six levels on each side of the gap 1.14 eV further apart, on average, than r²SCAN does.", "No Tauc gap is given, since the fitted line ends below the cells' lowest transitions.", "The cells' own indices are 2.134, 2.199, 2.149, 2.154, and those cells' mean density is 6.567 g/cm³."]}, "run_times": ["r²SCAN response to a field in our DFT code, 4 runs (99 to 101 atoms): 29 to 36 s each on one H100."]}